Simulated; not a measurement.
{"formula": "Y2MgS4", "space_group": "Cmc2_1", "property": "dielectric response", "method": {"name": "r²SCAN perturbation theory, at 0 K", "program": "dft", "known_error": "In our tests against measurements, in r²SCAN, electronic permittivities of main-group and closed-shell compounds were typically 4% too high (65 crystals), and static ones under 20 were 4% off (85, mostly measured at room temperature)."}, "notes": ["The indices and the reflectance, at normal incidence, hold well below the gap and above the vibrations, and the polarisability is by Clausius and Mossotti's relation. A single permittivity is a mean over directions, and the single index and the reflectance follow from the mean electronic permittivity. The principal indices are listed lowest first, and the birefringence is their spread.", "Tensors have x along a and y in the plane of a and b, and a Born tensor is that of the atom at its site's listed position, with a row for each direction of the field. An element's sites are numbered in the structure's order.", "The listed frequencies are harmonic, at Γ and transverse, with each degenerate set given once. Stability away from Γ wasn't calculated.", "The static permittivity is for a cell that keeps its shape, so it leaves out any part from a piezoelectric strain.", "The remaining notes are on the crystal's structure and ground state.", "The gap in r²SCAN is typically 20 to 30% too narrow, by our tests."], "caution": "The crystal's structure or ground state is in some doubt; see the notes after the results.", "structure": {"cell": {"a": 3.784, "b": 12.481, "c": 12.851}, "sites": [["Y", "4a", 0, 0.1184, 0], ["Y", "4a", 0, 0.3612, 0.2028], ["Mg", "4a", 0, 0.3751, 0.8394], ["S", "4a", 0, 0.013, 0.7903], ["S", "4a", 0, 0.2604, 0.3896], ["S", "4a", 0, 0.2901, 0.6504], ["S", "4a", 0, 0.4633, 0.0177]], "relaxed_in": "r²SCAN", "starting_structure": "a calculated one from the Materials Project"}, "values": {"static_permittivity": 16.6, "electronic_permittivity": 5.94, "ionic_permittivity": 10.7, "refractive_index": 2.44, "principal_refractive_indices": [2.409, 2.418, 2.485], "birefringence": 0.076, "reflectance_below_the_gap": 0.175, "electronic_polarisability_Å3_per_formula_unit": 22.5, "static_permittivity_tensor": [[17.3, 0, 0], [0, 15.1, 0], [0, 0, 17.4]], "electronic_permittivity_tensor": [[6.18, 0, 0], [0, 5.8, 0], [0, 0, 5.85]], "born_charges_e": [{"site": "Y1", "mean": 3.84, "tensor": [[4.49, 0, 0], [0, 3.44, 0.15], [0, -0.19, 3.59]]}, {"site": "Y2", "mean": 3.83, "tensor": [[4.03, 0, 0], [0, 3.6, -0.41], [0, 0.11, 3.87]]}, {"site": "Mg", "mean": 2.44, "tensor": [[2.36, 0, 0], [0, 2.78, 0.15], [0, 0.15, 2.18]]}, {"site": "S1", "mean": -2.52, "tensor": [[-2.89, 0, 0], [0, -2.42, 0.22], [0, 0.36, -2.26]]}, {"site": "S2", "mean": -2.51, "tensor": [[-2.74, 0, 0], [0, -2.33, -0.21], [0, -0.36, -2.45]]}, {"site": "S3", "mean": -2.55, "tensor": [[-2.9, 0, 0], [0, -2.43, 0.54], [0, 0.71, -2.31]]}, {"site": "S4", "mean": -2.54, "tensor": [[-2.35, 0, 0], [0, -2.64, 0.55], [0, 0.54, -2.62]]}], "infrared_active_frequencies_cm-1": [73, 87, 91, 110, 132, 139, 146, 146, 150, 167, 184, 194, 203, 203, 210, 215, 221, 233, 240, 243, 250, 254, 261, 265, 275, 280, 284, 308, 310, 322, 331, 342], "permittivity_that_each_adds": [0.62, 0.03, 0.02, 0.01, 0.03, 1.13, 0.57, 0.2, 0.0, 0.29, 0.39, 0.29, 0.0, 0.44, 2.42, 0.11, 0.09, 1.6, 0.41, 0.58, 0.44, 0.55, 0.0, 0.0, 0.0, 0.21, 0.18, 0.01, 0.02, 0.01, 0.01, 0.02], "other_optical_frequencies_cm-1": [49, 80, 143, 203, 209, 224, 254], "highest_polar_longitudinal_frequency_cm-1": 369}, "ground_state": {"method": "r²SCAN", "program": "dft", "energy_above_hull_meV_per_atom": 20, "magnetic_order": "none"}, "notes_on_the_results": {"notes": ["Of the 10.7 that the ions add to the mean permittivity, 2.42 comes from the vibration at 210 cm⁻¹ (kinetic energy 74% S, 15% Y and 10% Mg), 1.60 from that at 233 cm⁻¹ (70% S and 28% Y) and 1.13 from that at 139 cm⁻¹ (59% Y and 37% S). The lowest vibration that adds 0.1 or more is at 73 cm⁻¹ (61% Y and 34% S), and adds 0.62. The polar vibrations' mean frequency, weighted by what each adds and taken over inverse squares, is 166 cm⁻¹.", "The lowest optical vibration's kinetic energy is 56% Y and 35% S, and the highest one's 63% S, 22% Mg and 15% Y.", "The remaining notes are on the crystal's structure and ground state.", "Another structure of this formula, one from the Materials Project in space group Fd-3m, lies 9 meV per atom below the crystal."]}, "run_times": {"this_property": ["r²SCAN DFPT Γ-point phonons, permittivity and Born charges with their ground state (14 atoms, 80 k-points, further k-points of its own for the field's response): 73 s on 16 vCPUs (Intel Xeon)."]}}